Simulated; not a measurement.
{"formula": "Cs4Ca3Cl10", "space_group": "I4/mmm", "property": "band gap", "method": {"name": "HSE06, without phonons or spin–orbit coupling, but for the values that name the coupling", "program": "dft"}, "notes": ["Coordinates of k are in the reciprocal axes of the conventional cell."], "values": {"band_gap_eV": 6.65, "gap_type": "indirect", "valence_top_at": "zone-boundary point k = (0.5, 0.5, 0)", "conduction_bottom_at": "Γ", "least_direct_gap_eV": 6.81, "least_direct_gap_at": "Γ", "band_gap_with_spin_orbit_eV": 6.64}, "structure": {"cell": {"a": 5.356, "c": 38.466}, "sites": [["Cs", "4e", 0, 0, 0.2987], ["Cs", "4e", 0, 0, 0.4314], ["Ca", "2a", 0, 0, 0], ["Ca", "4e", 0, 0, 0.1404], ["Cl", "4c", 0, 0.5, 0], ["Cl", "4e", 0, 0, 0.0699], ["Cl", "4e", 0, 0, 0.2102], ["Cl", "8g", 0, 0.5, 0.1378]], "relaxed_in": "r²SCAN+rVV10", "starting_structure": "a calculated one from the Alexandria database"}, "ground_state": {"method": "r²SCAN+rVV10", "program": "dft", "energy_above_hull_meV_per_atom": 1, "band_gap_eV": 5.89, "magnetic_order": "none"}, "notes_on_the_results": {"notes": ["The gap with spin–orbit coupling is HSE06's, less the 0.01 eV that the coupling takes from the gap in r²SCAN on this structure."], "on_the_method": {"known_error": "In our tests on 19 halides to which it gave over 6 eV, HSE06 was 2 eV narrower than the measured gap on average."}}, "run_times": {"this_property": ["HSE06 single point with band energies (17 atoms, 25 k-points, bands at 4 k-points): 23 s on 16 vCPUs (AMD EPYC).", "r²SCAN single point, 2 runs (17 atoms): 7 s (25 k-points) and 14 s (81 k-points) on 4 vCPUs (AMD EPYC).", "r²SCAN single point with band energies (17 atoms, 25 k-points, bands at 30 k-points): 12 s on 16 vCPUs (AMD EPYC).", "r²SCAN single point with band energies (17 atoms, 25 k-points, bands at 8 k-points): 15 s on 4 vCPUs (Intel Xeon).", "r²SCAN+SOC single point with band energies (17 atoms, 25 k-points, with a search for the band edges over many further k-points): 17 s on 16 vCPUs (AMD EPYC).", "Together these used 16 vCPU-minutes.", "Of these, the runs added for a study of the band edges with spin–orbit coupling (methods run: r²SCAN, r²SCAN+SOC) used 10 vCPU-minutes.", "A calculation may also rest on runs that weren't added for it."]}}